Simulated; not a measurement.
{"formula": "SrSnBi2", "space_group": "P4/mmm", "property": "electric field gradients and quadrupole couplings", "method": {"name": "r²SCAN+rVV10", "program": "dft", "known_error": "In our tests on 74 crystals, 83 quadrupole couplings of various elements lay typically 10% from the measured ones, and within 25% four times in five, though small ones can be far off."}, "notes": ["The gradients are for atoms at rest. Vzz is the tensor's principal value of largest size. A coupling is the size of eQVzz/h, for the isotope's tabulated quadrupole moment Q (Stone, IAEA, INDC(NDS)-0833, 2021, and for Bi arXiv:2503.19488). The gradients are calculated with harder PAW data than usual, which can change the gradients at elements other than Bi by about a tenth.", "Spin–orbit coupling is left out, which can move the gradients at and beside Sn and Bi. In our tests it moved some heavy elements' by next to nothing, and Bi's in Bi₂Se₃ by over half."], "caution": "Some of these results are doubtful; see the notes after them.", "values": {"sites": {"Sr": {"Vzz_1e21_V_per_m2": -1.35, "asymmetry": 0.0, "isotope": "87Sr", "quadrupole_coupling_size_MHz": 9.92, "highest_NQR_line_MHz": 1.65}, "Sn": {"Vzz_1e21_V_per_m2": 11.1, "asymmetry": 0.0}, "Bi": {"Vzz_1e21_V_per_m2": 64.0, "asymmetry": 0.09, "Vzz_axis": "at right angles to c", "isotope": "209Bi", "quadrupole_coupling_size_MHz": 653, "highest_NQR_line_MHz": 109}}}, "structure": {"cell": {"a": 5.094, "c": 4.713}, "sites": [["Sr", "1a", 0, 0, 0], ["Sn", "1c", 0.5, 0.5, 0], ["Bi", "2e", 0, 0.5, 0.5]], "relaxed_in": "r²SCAN+rVV10", "starting_structure": "a calculated one from the Alexandria database"}, "ground_state": {"method": "r²SCAN+rVV10", "program": "dft", "energy_above_hull_meV_per_atom": 80, "magnetic_order": "none"}, "notes_on_the_results": {"notes": ["Among the atoms of Bi, Vzz lies along 2 different directions.", "By Löwdin's projections, Bi's p orbital along the axis of Vzz holds 0.90 electrons, and the two across it 1.15 each on average. These counts move charge from anions to cations, so they compare only between sites with like neighbours, and to about 0.03 electron. In our tests such counts followed large changes of a gradient, but not always those of about 10%.", "At Sr and Sn, a coarser mesh of k-points may change the gradient by up to a quarter, or by 0.04 × 10²¹ V/m² where it is small."]}, "run_times": {"this_property": ["r²SCAN+rVV10 single point with electric field gradients, 2 runs (4 atoms, 800 eV cutoff): 13 s (3,168 k-points) and 69 s (8,192 k-points) on 16 vCPUs.", "r²SCAN+rVV10 single point (4 atoms, 1,694 k-points): 29 s on 4 vCPUs (Intel Xeon).", "Together these used 24 vCPU-minutes."]}}